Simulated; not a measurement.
{"formula": "CaCoRhB2", "space_group": "I-4m2", "property": "orbital make-up of the electronic states", "method": {"name": "r²SCAN, with Löwdin's projections of the states", "program": "our DFT code", "known_error": "In our tests on 61 crystals, our DFT code and VASP agreed within 0.05 eV on a centre and 1 point on a share nine times in ten, but another choice of orbitals often changes a share by 10 to 60% of itself, and typically moves a centre by 0.1 eV, or by 0.3 for an early metal's d and 0.7 for a metal's p."}, "notes": ["Our DFT code projects the states on free atoms' orbitals, made orthogonal by Löwdin's method, and our own script averages over energy, so counts and shares are approximate.", "A shell's centre is the mean energy of the middle 80% of its filled states, over all its element's atoms, and its marks are the means around their 10% and 90% points. Its count includes its share of the bonds, so a formally empty shell has one too.", "Energies are from the Fermi level, and states are counted down to −12 eV, or −17 for B 2p. A shell may have gaps between its marks, so its centre is a mean and needn't be a level. Weight in a distant band can pull a mark far out, and the centre too.", "Densities of states are of both spins, and are converged to about 5%, except beside narrow peaks and in dips. Those at the Fermi level are averaged over about 0.1 eV, so beside a steep edge they take in its tail.", "The rest of the states lies in shells that aren't named, such as most elements' outer s, or in no orbital, as between the atoms. Most metals' empty p shells aren't projected on, so their neighbours' counts and shares take in part of that weight.", "The empty d shell of Ca is projected on for the shares, and not for the counts.", "The d shell of Ca is wide enough to take in part of the neighbours' states, so its weight at the Fermi level can be too high.", "The remaining notes are on the crystal's structure and ground state.", "r²SCAN puts the magnetic metals Cr, Fe and Co too low in energy beside many of their compounds, so one that has been made can seem unstable, most of all where that element is among its competing phases."], "structure": {"cell": {"a": 3.712, "c": 9.841}, "sites": [["Ca", "2a", 0, 0, 0], ["Co", "2c", 0, 0.5, 0.25], ["Rh", "2d", 0, 0.5, 0.75], ["B", "4e", 0, 0, 0.3343]], "relaxed_in": "r²SCAN", "starting_structure": "a calculated one from the Alexandria database"}, "values": {"filled_shells": {"Co 3d": {"electrons_per_atom": 7.9, "centre_eV": -2.04, "lower_mark_eV": -4.3, "upper_mark_eV": -0.8}, "Rh 4d": {"electrons_per_atom": 8.2, "centre_eV": -4.13, "lower_mark_eV": -6.8, "upper_mark_eV": -1.5}, "B 2p": {"electrons_per_atom": 2.6, "centre_eV": -3.64, "lower_mark_eV": -5.9, "upper_mark_eV": -1.3}}, "states_at_the_fermi_level_per_eV_per_atom": 0.16, "mean_states_per_eV_per_atom_in_ranges_from_the_fermi_level": {"−1.5 to 0 eV": 0.59, "−0.3 to 0 eV": 0.16, "0 to 0.3 eV": 0.27, "0 to 1.5 eV": 0.39}, "shares_at_the_fermi_level_percent": {"B 2p": 32, "Co 3d": 29, "Ca 3d": 18, "Rh 4d": 12, "the rest": 8}, "states_at_the_fermi_level_per_eV_per_atom_of_its_element": {"Ca 3d": 0.15, "Co 3d": 0.23, "Rh 4d": 0.094, "B 2p": 0.13}}, "ground_state": {"method": "r²SCAN", "program": "our DFT code", "energy_above_hull_meV_per_atom": 71, "magnetic_order": "none"}, "notes_on_the_results": {"notes": ["Within 1.5 eV of the Fermi level the density of states, per eV and atom and averaged over about 0.1 eV, is highest (1.03) at −1.10 eV. It stays above half of that from −2.73 to −0.58 eV, which reaches beyond those 1.5 eV. Within 1.5 eV of the Fermi level it is lowest (0.12) at −0.05 eV."]}, "run_times": {"this_property": ["Our DFT code, r²SCAN single point with density of states, 2 runs (5 atoms, 10×10×10 k-mesh, 19×19×19 k-mesh for the density of states): 43 to 51 s each on 4 vCPUs (Intel Xeon).", "Of these, the runs added for the analysis of the shells (methods run: r²SCAN) used 3.4 vCPU-minutes.", "Of these, the runs added for the analysis of the Fermi level (methods run: r²SCAN) used 2.9 vCPU-minutes.", "A calculation may also rest on runs that weren't added for it."]}}